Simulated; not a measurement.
{"material": "amorphous SiO₂/largely crystalline HfO₂ with an oxide layer of 75% Lu and 25% Dy", "family": "dipole layers between amorphous silica and largely crystalline hafnia", "design": {"dopant": "Dy", "codopant": "Lu", "share": 75}, "added_cations_1e14_per_cm2": {"Dy": 1.81, "Lu": 5.44}, "method": "Learned potentials made this structure. NEP89 quenched the two films, and PET-MAD relaxed them, and then, with every mass set to 25 u, melted the middle of the stack at 5000 K, held it at 3200 K for 4.5 ps, cooled it to 1400 K in 9 ps and then to 100 K, and relaxed it. r²SCAN in our DFT code at 500 eV (PAW, Γ point, dipole correction) then relaxed it for up to 12 steps, towards 0.12 eV/Å. Atoms tagged 0 stayed where the potentials put them, and those tagged 2 moved as one body. The undoped stacks' and crystalline oxides' values were calculated beforehand in our DFT code, with the same PAW files. A threshold shift is the vacuum step of a blank, which is the same stack with a layer of HfO₂, less this stack's. The learned potential is poor for open 4f shells, so it melted Y in place of Dy, and only the DFT relaxation tells the two apart. There Dy is trivalent, with its 4f electrons held in the core, so their levels are left out of the gap.", "check_against_measurements": "This method missed its check: for six elements, differences between mean shifts were 0.32 V off, where 0.25 was allowed and predicting no change gives 0.44. That supports a large change's direction, and not its size. The other quantities are unchecked. Measured with Dy alone, in other stacks: about −0.25 V from a 1 nm cap, of which an unknown share reached the interface (Van Elshocht et al., Journal of Vacuum Science and Technology B 27, 209, 2009). No measured shift was compared for Lu.", "limits": "There is no silicon channel, gate metal or fixed charge, and the layer was put at the interface by hand. The potentials have no explicit long-range electrostatics. PET-MAD's energies favour large dipoles more than r²SCAN's do, so it probably exaggerates differences between layers. The slab's free faces can set its gap. The melt's height is fixed by an assumed volume for each oxide, which the added thickness mostly repeats.", "note": "This is one small glass. Its step scatters from glass to glass by 0.6 to 1.2 V, depending on the layer, so only the mean of many is a prediction. A state's shares are as our DFT code divides it among the atoms, and another division would give other shares.", "caution": "Some of these results are doubtful; see the notes after them.", "zero_of_the_shifts": "The blank only adds HfO₂ to HfO₂, which should shift nothing, yet its vacuum step lies 0.26 ± 0.05 V from that of the stack with no layer, for an unknown cause. So the zero of these shifts is unsure by about that much, and those from the blank were mostly more negative than the measured ones.", "threshold_shift_of_all_cells_V": {"mean": -0.384, "standard_error": 0.072, "cells": 127, "mean_from_the_stack_with_no_layer": -0.117}, "r2SCAN": {"vacuum_step_hafnia_less_silica_eV": -1.19, "slab_gap_eV": 4.264, "highest_filled_state_shares": {"O": 0.91, "Si": 0.01, "Hf": 0.02, "Dy": 0.01, "Lu": 0.06}, "lowest_empty_state_shares": {"O": 0.46, "Si": 0.0, "Hf": 0.45, "Dy": 0.01, "Lu": 0.08}, "threshold_shift_V": -0.381, "largest_force_left_eV_per_angstrom": 0.1, "dopants": {"Dy": {"effective_coordination_number": 4.41, "oxygen_bond_angstrom": 2.203, "share_of_its_oxygens_on_Si": 0.67, "share_of_its_oxygens_on_Hf": 0.11}, "Lu": {"effective_coordination_number": 5.14, "oxygen_bond_angstrom": 2.203, "share_of_its_oxygens_on_Si": 0.48, "share_of_its_oxygens_on_Hf": 0.52}}, "Si_O_Si_bridges": 41, "oxygens_on_one_Si": 14, "O_O_bonds": 0}, "structure_from_the_learned_potentials": {"cell_angstrom": [10.5, 10.5, 29.0], "elements": "O Si Si O O Si Si O O Si O O O O O O Si Si O O O O O Si O O O O O Si O O Si Si Si O O O O O Si O Si O O Si O Si O O O O O O Si Si Si O Si O Si O O O O O Si Si Si O O O O O O O Hf O O Hf Hf O Hf O Hf O O Hf O O O Hf O O Hf O Hf O O Hf O O O O Hf O O O Hf Hf O O O Hf O Hf O Hf O O O Hf O Hf O Hf O O O Hf O O Hf O O Hf O Hf O O O Hf O O Dy O Lu O Lu O O O O Lu Lu Lu O O Dy O O O Lu O", "tags": "01110110100100100000110011110000010110001101001101000110001101001101100012212112121121211212222111121122221221122221211121122112121112212211212211111111111111111111", "positions_angstrom": [[3.617, 1.126, 7.309], [1.456, 1.746, 10.755], [8.228, 0.628, 11.811], [8.284, 0.942, 10.226], [2.63, 7.328, 5.483], [6.649, 5.735, 11.668], [0.65, 4.601, 11.597], [6.095, 4.151, 5.72], [7.196, 6.572, 12.942], [1.507, 3.139, 6.105], [9.418, 0.23, 5.936], [1.727, 8.074, 9.93], [2.141, 4.634, 5.866], [0.182, 6.115, 5.928], [6.134, 2.867, 10.073], [10.441, 2.784, 5.773], [6.279, 2.517, 5.91], [1.749, 6.162, 6.259], [7.219, 9.412, 6.788], [8.988, 1.961, 7.859], [1.716, 0.693, 11.929], [9.553, 0.852, 12.728], [2.459, 2.173, 5.209], [8.832, 9.543, 6.889], [6.081, 4.317, 12.226], [4.293, 8.892, 10.662], [9.798, 7.154, 10.878], [1.508, 6.004, 11.608], [9.32, 8.074, 6.493], [2.61, 7.685, 8.578], [4.846, 8.746, 6.249], [6.202, 2.205, 7.509], [6.778, 5.261, 6.71], [7.584, 9.669, 15.219], [9.443, 6.507, 6.864], [0.253, 1.354, 9.762], [7.362, 1.995, 12.318], [1.699, 2.822, 7.7], [9.465, 6.393, 8.496], [7.808, 2.2, 5.458], [9.663, 5.035, 14.41], [5.529, 6.59, 10.918], [3.26, 8.761, 6.026], [10.214, 4.628, 10.267], [5.09, 1.649, 5.193], [9.194, 1.832, 6.234], [2.815, 1.625, 9.811], [0.92, 7.493, 11.211], [9.324, 9.931, 8.388], [7.812, 5.54, 10.555], [3.969, 6.852, 8.892], [2.619, 8.9, 7.504], [6.53, 4.688, 8.21], [7.663, 9.648, 12.032], [6.019, 2.76, 11.694], [3.077, 2.262, 8.336], [6.088, 8.315, 7.156], [6.265, 6.781, 6.665], [9.257, 5.881, 9.977], [1.467, 3.234, 11.413], [3.602, 1.123, 5.678], [4.775, 1.921, 12.164], [8.343, 5.433, 6.365], [1.749, 6.509, 7.866], [9.654, 6.656, 14.566], [0.577, 8.496, 12.423], [5.746, 3.326, 8.587], [9.363, 0.926, 9.054], [4.984, 7.699, 9.89], [5.972, 8.356, 8.788], [3.092, 10.142, 5.176], [4.138, 3.494, 8.436], [8.073, 9.362, 16.761], [0.328, 7.864, 21.801], [0.376, 9.615, 23.756], [1.65, 9.397, 20.094], [1.742, 9.613, 22.281], [3.6, 10.141, 16.501], [3.124, 9.622, 13.664], [6.991, 2.606, 22.299], [10.407, 7.849, 19.67], [5.58, 0.861, 21.811], [7.785, 2.605, 18.265], [1.31, 2.614, 20.1], [9.583, 4.357, 23.391], [4.216, 9.73, 19.477], [8.435, 9.611, 23.821], [0.488, 4.618, 19.638], [1.547, 4.13, 17.865], [8.102, 4.356, 22.012], [1.006, 8.853, 15.657], [6.991, 6.107, 22.299], [3.178, 9.611, 23.815], [8.437, 6.11, 23.821], [1.742, 2.612, 22.278], [6.856, 2.692, 20.122], [3.452, 7.959, 19.836], [4.243, 4.066, 17.863], [10.217, 4.586, 12.916], [6.994, 9.608, 22.295], [2.613, 7.885, 18.012], [6.839, 9.812, 20.214], [5.621, 2.606, 23.772], [5.575, 4.356, 21.813], [1.741, 6.113, 22.281], [2.857, 7.864, 21.997], [8.716, 2.461, 16.466], [8.105, 7.858, 22.008], [9.581, 7.859, 23.391], [5.436, 4.407, 19.572], [6.863, 5.808, 20.112], [5.577, 7.852, 21.812], [8.436, 2.606, 23.824], [9.583, 0.86, 23.39], [5.622, 6.105, 23.772], [1.892, 9.618, 17.239], [0.326, 4.362, 21.799], [5.447, 0.747, 19.763], [9.405, 3.973, 18.544], [9.597, 5.999, 20.154], [0.378, 2.612, 23.756], [0.15, 2.737, 16.641], [1.387, 1.118, 17.851], [4.324, 4.36, 23.393], [5.62, 9.609, 23.762], [9.668, 7.894, 16.404], [1.674, 6.318, 20.121], [2.859, 0.861, 21.995], [10.445, 6.666, 17.808], [4.324, 7.86, 23.393], [4.324, 6.25, 19.268], [6.415, 8.566, 14.875], [0.379, 0.6, 19.727], [2.855, 4.365, 21.997], [0.377, 6.11, 23.757], [8.186, 9.875, 18.763], [0.33, 0.866, 21.799], [4.326, 0.859, 23.392], [0.294, 1.491, 15.124], [9.561, 9.664, 20.318], [8.108, 0.859, 22.004], [8.22, 5.868, 18.606], [3.179, 2.612, 23.808], [3.178, 6.114, 23.812], [6.617, 6.138, 15.124], [9.028, 9.165, 14.559], [8.811, 8.043, 12.77], [10.413, 9.313, 18.022], [4.281, 8.75, 15.156], [7.226, 0.663, 14.856], [0.161, 4.315, 15.468], [9.231, 1.256, 18.863], [4.336, 2.467, 19.889], [0.891, 10.236, 13.765], [3.241, 5.832, 17.377], [8.612, 2.115, 14.313], [6.667, 0.883, 18.137], [4.459, 6.608, 15.761], [3.81, 0.046, 11.87], [7.976, 6.595, 16.661], [8.173, 4.373, 14.512], [6.813, 4.371, 17.993], [2.876, 2.58, 18.462], [8.415, 7.879, 18.928]]}, "structure_after_r2SCAN": {"cell_angstrom": [10.5, 10.5, 29.0], "elements": "O Si Si O O Si Si O O Si O O O O O O Si Si O O O O O Si O O O O O Si O O Si Si Si O O O O O Si O Si O O Si O Si O O O O O O Si Si Si O Si O Si O O O O O Si Si Si O O O O O O O Hf O O Hf Hf O Hf O Hf O O Hf O O O Hf O O Hf O Hf O O Hf O O O O Hf O O O Hf Hf O O O Hf O Hf O Hf O O O Hf O Hf O Hf O O O Hf O O Hf O O Hf O Hf O O O Hf O O Dy O Lu O Lu O O O O Lu Lu Lu O O Dy O O O Lu O", "tags": "01110110100100100000110011110000010110001101001101000110001101001101100012212112121121211212222111121122221221122221211121122112121112212211212211111111111111111111", "positions_angstrom": [[3.617, 1.126, 7.309], [1.483, 1.737, 10.736], [8.332, 0.721, 11.833], [8.316, 0.968, 10.233], [2.63, 7.328, 5.483], [6.713, 5.785, 11.676], [0.741, 4.613, 11.564], [6.095, 4.151, 5.72], [7.312, 6.626, 12.922], [1.507, 3.139, 6.105], [9.418, 0.23, 5.936], [1.732, 8.099, 9.906], [2.141, 4.634, 5.866], [0.182, 6.115, 5.928], [6.158, 2.884, 10.075], [10.441, 2.784, 5.773], [6.279, 2.517, 5.91], [1.749, 6.162, 6.259], [7.219, 9.412, 6.788], [8.988, 1.961, 7.859], [1.79, 0.704, 11.909], [9.697, 0.982, 12.676], [2.459, 2.173, 5.209], [8.832, 9.543, 6.889], [6.16, 4.366, 12.231], [4.291, 8.883, 10.652], [9.855, 7.164, 10.899], [1.594, 6.018, 11.569], [9.32, 8.074, 6.493], [2.61, 7.685, 8.578], [4.846, 8.746, 6.249], [6.202, 2.205, 7.509], [6.778, 5.261, 6.71], [7.964, 9.788, 15.212], [9.443, 6.507, 6.864], [0.288, 1.332, 9.741], [7.477, 2.092, 12.323], [1.699, 2.822, 7.7], [9.465, 6.393, 8.496], [7.808, 2.2, 5.458], [9.888, 5.136, 14.405], [5.564, 6.612, 10.931], [3.26, 8.761, 6.026], [10.256, 4.65, 10.274], [5.09, 1.649, 5.193], [9.194, 1.832, 6.234], [2.847, 1.597, 9.797], [0.984, 7.507, 11.209], [9.324, 9.931, 8.388], [7.847, 5.57, 10.538], [3.969, 6.852, 8.892], [2.619, 8.9, 7.504], [6.53, 4.688, 8.21], [7.783, 9.744, 12.11], [6.108, 2.813, 11.704], [3.077, 2.262, 8.336], [6.088, 8.315, 7.156], [6.265, 6.781, 6.665], [9.297, 5.903, 9.987], [1.542, 3.243, 11.346], [3.602, 1.123, 5.678], [4.884, 1.961, 12.202], [8.343, 5.433, 6.365], [1.749, 6.509, 7.866], [9.865, 6.756, 14.51], [0.685, 8.522, 12.41], [5.746, 3.326, 8.587], [9.379, 0.927, 9.051], [4.988, 7.693, 9.889], [5.972, 8.356, 8.788], [3.092, 10.142, 5.176], [4.138, 3.494, 8.436], [8.471, 9.482, 16.74], [0.767, 8.005, 21.759], [0.816, 9.756, 23.714], [2.085, 9.542, 20.066], [2.182, 9.755, 22.239], [4.008, 10.194, 16.404], [3.338, 9.724, 13.61], [7.43, 2.748, 22.258], [10.842, 7.986, 19.647], [6.019, 1.003, 21.769], [8.197, 2.741, 18.249], [1.757, 2.751, 20.043], [10.022, 4.499, 23.35], [4.649, 9.875, 19.431], [8.874, 9.752, 23.779], [0.914, 4.753, 19.59], [1.937, 4.254, 17.787], [8.542, 4.498, 21.971], [1.354, 8.924, 15.616], [7.43, 6.249, 22.257], [3.617, 9.753, 23.774], [8.876, 6.252, 23.779], [2.181, 2.754, 22.237], [7.288, 2.821, 20.098], [3.876, 8.108, 19.799], [4.638, 4.249, 17.81], [10.371, 4.574, 12.925], [7.434, 9.75, 22.253], [2.996, 8.036, 17.997], [7.277, 9.957, 20.179], [6.06, 2.748, 23.73], [6.015, 4.498, 21.771], [2.18, 6.255, 22.239], [3.296, 8.005, 21.955], [9.061, 2.598, 16.422], [8.545, 8.0, 21.966], [10.02, 8.001, 23.349], [5.84, 4.565, 19.525], [7.277, 5.955, 20.081], [6.016, 7.994, 21.771], [8.875, 2.748, 23.783], [10.022, 1.002, 23.348], [6.061, 6.246, 23.73], [2.287, 9.732, 17.151], [0.765, 4.503, 21.758], [5.879, 0.887, 19.728], [9.812, 4.098, 18.535], [10.034, 6.136, 20.12], [0.818, 2.754, 23.715], [0.496, 2.838, 16.588], [1.823, 1.227, 17.771], [4.764, 4.502, 23.352], [6.06, 9.75, 23.72], [10.04, 8.001, 16.416], [2.11, 6.45, 20.073], [3.299, 1.002, 21.953], [10.877, 6.781, 17.761], [4.764, 8.001, 23.352], [4.742, 6.4, 19.236], [6.845, 8.635, 14.838], [0.823, 0.736, 19.68], [3.295, 4.507, 21.955], [0.816, 6.252, 23.716], [8.62, 10.02, 18.732], [0.77, 1.008, 21.757], [4.765, 1.001, 23.35], [0.593, 1.6, 15.069], [10.002, 9.817, 20.276], [8.547, 1.001, 21.963], [8.633, 5.998, 18.596], [3.618, 2.753, 23.766], [3.618, 6.255, 23.771], [6.942, 6.256, 15.169], [9.403, 9.331, 14.512], [8.93, 8.117, 12.796], [10.837, 9.441, 17.984], [4.646, 8.863, 15.002], [7.534, 0.769, 14.88], [0.414, 4.448, 15.452], [9.691, 1.397, 18.78], [4.764, 2.607, 19.812], [1.035, 10.271, 13.76], [3.576, 5.987, 17.349], [8.862, 2.262, 14.284], [7.097, 1.019, 18.109], [4.805, 6.774, 15.75], [3.889, 0.123, 11.778], [8.356, 6.719, 16.674], [8.39, 4.504, 14.548], [7.216, 4.502, 17.97], [3.301, 2.717, 18.375], [8.872, 8.016, 18.881]]}, "notes_on_the_results": {"known_limit": "Where our DFT code holds a lanthanide's 4f shell in the core, it uses pslibrary's PAW files with an added f projector. That projector was set by agreement with VASP, so a repeat in VASP isn't wholly independent. "}, "run_times": ["melt and quench of 2 cells with the learned potential PET-MAD, 64 runs (164 atoms): 2,667 to 5,602 s each on 4 vCPUs (AMD EPYC, Intel Xeon).", "r²SCAN relaxation in our DFT code, 127 runs (164 atoms): 112 to 2,844 s each on 16 vCPUs (AMD EPYC, Intel Xeon).", "HSE06 single point in our DFT code, 4 runs (164 atoms): 563 to 2,771 s each on 16 vCPUs (AMD EPYC, Intel Xeon)."]}